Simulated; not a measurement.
{"formula": "Sr2RhP", "space_group": "R3m", "property": "electric field gradients and quadrupole couplings", "method": {"name": "r²SCAN+rVV10", "program": "dft", "known_error": "In our tests on 74 crystals, 83 quadrupole couplings of various elements lay typically 10% from the measured ones, and within 25% four times in five, though small ones can be far off."}, "notes": ["The gradients are for atoms at rest. Vzz is the tensor's principal value of largest size. A coupling is the size of eQVzz/h, for the isotope's tabulated quadrupole moment Q (Stone, IAEA, INDC(NDS)-0833, 2021). A site's number counts its element's sites in the structure's order."], "caution": "Some of these results are doubtful; see the notes after them.", "values": {"sites": {"Sr1": {"Vzz_1e21_V_per_m2": -1.9, "asymmetry": 0.0, "Vzz_axis": "along c", "isotope": "87Sr", "quadrupole_coupling_size_MHz": 14.0, "highest_NQR_line_MHz": 2.34}, "Sr2": {"Vzz_1e21_V_per_m2": -1.78, "asymmetry": 0.0, "Vzz_axis": "along c", "isotope": "87Sr", "quadrupole_coupling_size_MHz": 13.1, "highest_NQR_line_MHz": 2.19}, "Rh": {"Vzz_1e21_V_per_m2": 8.68, "asymmetry": 0.0}, "P": {"Vzz_1e21_V_per_m2": -1.1, "asymmetry": 0.0}}}, "structure": {"cell": {"a": 4.15, "c": 24.259}, "sites": [["Sr", "3a", 0, 0, 0], ["Sr", "3a", 0, 0, 0.1658], ["Rh", "3a", 0, 0, 0.4161], ["P", "3a", 0, 0, 0.7498]], "relaxed_in": "r²SCAN+rVV10", "starting_structure": "a calculated one from the Alexandria database"}, "ground_state": {"method": "r²SCAN+rVV10", "program": "dft", "energy_above_hull_meV_per_atom": 72, "magnetic_order": "none"}, "notes_on_the_results": {"notes": ["At Rh and P, a coarser mesh of k-points may change the gradient by up to a quarter, or by 0.04 × 10²¹ V/m² where it is small."]}, "run_times": {"this_property": ["r²SCAN+rVV10 single point with electric field gradients, 2 runs (4 atoms): 11 s (3,200 k-points) and 22 s (10,584 k-points) on 16 vCPUs (AMD EPYC)."]}}